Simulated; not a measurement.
{"formula": "Na2InAcF8", "space_group": "P2/m", "property": "electric field gradients and quadrupole couplings", "method": {"name": "r²SCAN", "program": "dft", "known_error": "In our tests on 74 crystals, 83 quadrupole couplings of various elements lay typically 10% from the measured ones, and within 25% four times in five, though small ones can be far off."}, "notes": ["The gradients are for atoms at rest. Vzz is the tensor's principal value of largest size. A coupling is the size of eQVzz/h, for the isotope's tabulated quadrupole moment Q (Stone, IAEA, INDC(NDS)-0833, 2021). A site's number counts its element's sites in the structure's order.", "Spin–orbit coupling is left out, which can move the gradients at and beside In. In our tests it moved some heavy elements' by next to nothing, and Bi's in Bi₂Se₃ by over half.", "We haven't compared a gradient at Ac with measurement, so the known error doesn't cover it.", "The remaining notes are on the crystal's structure and ground state.", "The gap of a halide in r²SCAN is typically 25 to 35% too narrow, by our tests."], "values": {"sites": {"Na": {"Vzz_1e21_V_per_m2": 0.61, "asymmetry": 0.63, "isotope": "23Na", "quadrupole_coupling_size_MHz": 1.53, "highest_NQR_line_MHz": 0.814}, "In": {"Vzz_1e21_V_per_m2": 12.2, "asymmetry": 0.47, "Vzz_axis": "at 75° to its shortest bond (to F)", "isotope": "115In", "quadrupole_coupling_size_MHz": 227, "highest_NQR_line_MHz": 37.2}, "Ac": {"Vzz_1e21_V_per_m2": 14.6, "asymmetry": 0.46}, "F1": {"Vzz_1e21_V_per_m2": 7.9, "asymmetry": 0.21}, "F2": {"Vzz_1e21_V_per_m2": 0.91, "asymmetry": 0.61}, "F3": {"Vzz_1e21_V_per_m2": 6.28, "asymmetry": 0.2}}}, "structure": {"cell": {"a": 4.056, "b": 7.709, "c": 5.505, "beta": 92.3}, "sites": [["Na", "2i", 0, 0.2233, 0], ["In", "1g", 0.5, 0, 0.5], ["Ac", "1h", 0.5, 0.5, 0.5], ["F", "2m", 0.062, 0, 0.2795], ["F", "2n", 0.0026, 0.5, 0.7567], ["F", "4o", 0.4497, 0.2217, 0.7342]], "relaxed_in": "r²SCAN", "starting_structure": "a calculated one from the Alexandria database"}, "ground_state": {"method": "r²SCAN", "program": "dft", "energy_above_hull_meV_per_atom": 71, "magnetic_order": "none"}, "notes_on_the_results": {"notes": ["By Löwdin's projections, In's p orbital along the axis of Vzz holds 0.31 electrons, and the two across it 0.34 each on average. These counts move charge from anions to cations, so they compare only between sites with like neighbours, and to about 0.03 electron. In our tests an imbalance of under 0.2 electron followed the gradient poorly."]}, "run_times": {"this_property": ["r²SCAN single point with electric field gradients (12 atoms, 216 k-points): 30 s on 4 vCPUs (Intel Xeon).", "r²SCAN single point (12 atoms, 216 k-points): 34 s on 4 vCPUs (Intel Xeon).", "Together these used 4.3 vCPU-minutes."]}}